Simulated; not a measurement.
{"formula": "TlBiHgF6", "space_group": "P-31c", "property": "orbital make-up of the electronic states", "method": {"name": "r²SCAN, with Löwdin's projections of the states", "program": "our DFT code", "known_error": "In our tests on 61 crystals, our DFT code and VASP agreed within 0.05 eV on a centre and 1 point on a share nine times in ten, but another choice of orbitals often changes a share by 10 to 60% of itself, and typically moves a centre by 0.1 eV, or by 0.3 for an early metal's d and 0.7 for a metal's p."}, "notes": ["Our DFT code projects the states on free atoms' orbitals, made orthogonal by Löwdin's method, and our own script averages over energy, so counts and shares are approximate.", "A shell's centre is the mean energy of the middle 80% of its filled states, over all its element's atoms, and its marks are the means around their 10% and 90% points. Its count includes its share of the bonds, so a formally empty shell has one too.", "What a shell has below the lowest energy that is counted, as in the 2s bands of N, O and F, is left out, so its count can be short.", "The shares of the highest filled and the lowest empty state are means over any states that are degenerate with them. Those within 0.3 eV can differ, since a flatter band nearby can outweigh that state.", "These states are calculated without spin–orbit coupling, which would split Bi 6p, Hg 5d and Tl 6p."], "caution": "Some of these results are doubtful; see the notes after them.", "values": {"filled_shells": {"Tl 6s": {"electrons_per_atom": 1.9, "centre_eV": -2.0, "lower_mark_eV": -4.5, "upper_mark_eV": -0.3}, "Tl 6p": {"electrons_per_atom": 0.3, "centre_eV": -3.04, "lower_mark_eV": -4.8, "upper_mark_eV": -1.3}, "Bi 6s": {"electrons_per_atom": 1.9, "centre_eV": -7.66, "lower_mark_eV": -9.4, "upper_mark_eV": -0.5}, "Bi 6p": {"electrons_per_atom": 1.0, "centre_eV": -4.22, "lower_mark_eV": -5.4, "upper_mark_eV": -2.7}, "Hg 5d": {"electrons_per_atom": 9.9, "centre_eV": -4.6, "lower_mark_eV": -5.7, "upper_mark_eV": -1.8}, "F 2p": {"electrons_per_atom": 5.6, "centre_eV": -3.14, "lower_mark_eV": -5.0, "upper_mark_eV": -1.6}}, "shares_within_0.3_eV_of_the_valence_band_top_percent": {"F 2p": 56, "Tl 6s": 27, "Bi 6s": 13, "Hg 5d": 2, "the rest": 1}, "shares_within_0.3_eV_of_the_conduction_band_bottom_percent": {"F 2p": 21, "Tl 6p": 11, "Bi 6p": 7, "Bi 6s": 1, "Tl 6s": 1, "the rest": 59}, "shares_of_the_highest_filled_state_percent": {"F 2p": 56, "Tl 6s": 28, "Bi 6s": 16, "Hg 5d": 1, "the rest": 1}, "shares_of_the_lowest_empty_state_percent": {"F 2p": 19, "Tl 6p": 17, "Bi 6p": 7, "Bi 6s": 1, "the rest": 55}}, "structure": {"cell": {"a": 6.288, "c": 10.696}, "sites": [["Tl", "2b", 0, 0, 0], ["Bi", "2c", "1/3", "2/3", 0.25], ["Hg", "2d", "2/3", "1/3", 0.25], ["F", "12i", 0.0054, 0.3754, 0.142]], "relaxed_in": "r²SCAN", "starting_structure": "a calculated one from the Alexandria database"}, "ground_state": {"method": "r²SCAN", "program": "our DFT code", "energy_above_hull_meV_per_atom": 94, "magnetic_order": "none"}, "notes_on_the_results": {"notes": ["Energies are from the valence-band top, and states are counted down to −12 eV, or −17 for Tl 6s, Bi 6s and Hg 5d. A shell may have gaps between its marks, so its centre is a mean and needn't be a level. Weight in a distant band can pull a mark far out, and the centre too.", "The rest of the states lies in shells that aren't named, such as most elements' outer s, or in no orbital, as between the atoms. At the conduction-band bottom it is so large that the named shells are a poor description. Most metals' empty p shells aren't projected on, so their neighbours' counts and shares take in part of that weight.", "The remaining notes are on the crystal's structure and ground state.", "Spin–orbit coupling narrows the gap in r²SCAN little, if at all. In our tests on such compounds of Pb, Bi or Po, that gap was typically 20 to 30% narrower than HSE06's, which may itself be too wide."]}, "run_times": {"this_property": ["Our DFT code, r²SCAN single point with density of states (18 atoms, 75 k-points, 600-point k-mesh for the density of states): 18 s on 16 vCPUs (Intel Xeon)."]}}